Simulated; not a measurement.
{"formula": "Sr2HoRuO6", "space_group": "P2_1/c", "property": "Mössbauer parameters", "of": {"nucleus": "99Ru"}, "method": {"name": "r²SCAN", "program": "our DFT code", "known_error": "In our tests its isomer shifts missed 11 measured ones by 0.06 mm/s on average, of a range of 1.9."}, "notes": ["The parameters are for atoms at rest. Velocities are for the γ ray of 89.4 keV. The coupling is eQVzz, for the excited level's tabulated quadrupole moment Q of +231 mb (Stone, IAEA, INDC(NDS)-0833, 2021).", "The hyperfine field rests on the calculated magnetic order, leaves out its orbital and dipolar parts, which can be as large, and isn't given as a value. In our tests on two oxides, with parallel spins, it was 0.9 and 2.9 times the measured one.", "The isomer shift is against Ru metal, from the density at the nucleus by a straight line that is fitted to the measured shifts of 11 sites. Four of those are complex ions, which we calculated in salts of our own choice. We haven't compared this nucleus's calculated couplings with measured ones. Any hyperfine field from the 4f moments of Ho is left out.", "The gradients are those of the magnetic state, whose order, uneven filling of the orbitals or slight distortion can give a site a gradient or an asymmetry that the structure's symmetry forbids.", "The gradient at Ru depends on how its open d shell is filled, which spin–orbit coupling, left out here, can change. In our tests on four salts of Fe with nearly degenerate d orbitals, the splittings were mostly 1.6 to 3 times too large.", "Where the asymmetry is near 1, the signs and Vzz's axis say little.", "The remaining notes are on the crystal's structure and ground state.", "Ho is calculated as trivalent, with its 4f electrons held in the core, so their moment and levels are left out. Its PAW file is pslibrary's, regenerated with an added f projector that was set by agreement with VASP.", "r²SCAN can choose the wrong magnetic order, or give one to a crystal that really has none."], "caution": "The crystal's structure or ground state is in some doubt; see the notes after the results.", "structure": {"cell": {"a": 5.757, "b": 5.79, "c": 9.953, "beta": 125.02}, "sites": [["Sr", "4e", 0.2579, 0.0323, 0.7508], ["Ho", "2a", 0, 0, 0], ["Ru", "2d", 0.5, 0, 0.5], ["O", "4e", 0.1955, 0.0161, 0.2659], ["O", "4e", 0.2687, 0.7015, 0.0366], ["O", "4e", 0.3392, 0.2303, 0.038]], "relaxed_in": "r²SCAN", "starting_structure": "a measured one from the Crystallography Open Database"}, "values": {"sites": {"Ru": {"isomer_shift_mm_per_s": 0.08, "quadrupole_coupling_mm_per_s": 0.04, "Vzz_1e21_V_per_m2": 0.48, "asymmetry": 0.93, "Vzz_axis": "at 17° to its shortest bond (to O)", "contact_hyperfine_field_T": null}}}, "ground_state": {"method": "r²SCAN", "program": "our DFT code", "energy_above_hull_meV_per_atom": 0, "magnetic_order_without_4f_moments": "antiferromagnetic"}, "notes_on_the_results": {"notes": ["At Ru the calculation gives a contact hyperfine field of size 50.0 T.", "By Löwdin's projections, Ru's d orbitals hold 5.92 electrons, and dxy + dx²−y² − (dxz + dyz)/2 − dz² is 0.00, with z along the axis of Vzz. These counts move charge from anions to cations, so they compare only between sites with like neighbours, and to about 0.03 electron. A positive imbalance makes Vzz more positive, but uneven p orbitals, which aren't counted, often outweigh it.", "The remaining notes are on the crystal's structure and ground state.", "Without a U, the gap in r²SCAN of a compound with moments on an open d shell can be several times too narrow.", "The ground state leaves out spin–orbit coupling, which is strong on Ru, and can change or remove the moments, and with them the order and any gap."]}, "run_times": {"this_property": ["Our DFT code, r²SCAN single point with electric field gradients (20 atoms, 150 k-points, spin-polarised): 39 s on 16 vCPUs (AMD EPYC).", "Our DFT code, r²SCAN single point (20 atoms, 150 k-points, spin-polarised): 49 s on 16 vCPUs (AMD EPYC).", "Together these used 23 vCPU-minutes."]}}